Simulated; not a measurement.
{"formula": "CuMn4O8", "space_group": "C2/m", "property": "relaxed structure and formation energy", "method": {"name": "r²SCAN+U (U = 3 eV on Cu and 1.7 eV on Mn)", "program": "dft", "known_error": "On oxides, oxysalts and halides of mono- and divalent Cu in our tests, each left out of the fit of its elements' energies, it missed measured formation enthalpies by 0.02 eV per atom on average. Its competing phases and elements may have used any of our builds. Put on one zero, their energies agreed within 0.13 meV per atom in nine of ten, but about one magnetic run in fifty ended in another state."}, "notes": ["A learned potential took the relaxation's first steps, and DFT finished it. No distortion of lower symmetry was looked for, except any that an order of spins or orbitals brings, so the crystal may be unstable against one.", "The hull is built from a list of measured and predicted phases of these elements, in the same method. Most of those were relaxed by a learned potential and then loosely by DFT, which in a few left the potential's cell as it was.", "The energies of the metals with a U, and of O₂, F₂ and Cl₂, each have a shift that is fitted to measured formation enthalpies.", "A label such as Mn1 counts that element's sites, in the structure's order.", "The formation energy is relative to Cu's fitted energy, Mn's fitted energy and O₂'s fitted energy.", "In our tests on ten oxides and oxychlorides of divalent Cu, the gap in r²SCAN with a U missed measured ones by 0.4 eV on average, and was from 1.0 too narrow to 0.4 too wide.", "r²SCAN+U can choose the wrong magnetic order, or give one to a crystal that really has none.", "Where Cu is beyond divalent, the gap and the moments can be false: r²SCAN with a U gave both to LaCuO₃, whose films are paramagnetic metals (Wang et al., arXiv:2504.07369, 2025)."], "caution": "Some of these results are doubtful; see the notes after them.", "structure": {"cell": {"a": 9.996, "b": 5.669, "c": 7.178, "beta": 131.6}, "sites": [["Cu", "2a", 0, 0, 0], ["Mn", "4h", 0, 0.2493, 0.5], ["Mn", "4i", 0.2638, 0, 0.9918], ["O", "4i", 0.1746, 0, 0.6661], ["O", "4i", 0.3319, 0, 0.3167], ["O", "8j", 0.0847, 0.2282, 0.8884]], "relaxed_in": "r²SCAN+U (U = 3 eV on Cu and 1.7 eV on Mn)", "before_relaxation": {"source": "a calculated one from the Alexandria database", "space_group": "C2/m", "cell": {"a": 10.14, "b": 5.782, "c": 7.161, "beta": 130.74}, "sites": [["Cu", "2a", 0, 0, 0], ["Mn", "4h", 0, 0.2491, 0.5], ["Mn", "4i", 0.2644, 0, 0.9911], ["O", "4i", 0.1728, 0, 0.6593], ["O", "4i", 0.3337, 0, 0.3211], ["O", "8j", 0.0849, 0.2269, 0.8883]]}}, "values": {"formation_energy_eV_per_atom": -1.7, "energy_above_hull_meV_per_atom": 48, "band_gap_eV": 1.01, "gap_is_direct": false, "least_direct_gap_eV": 1.12, "density_g_per_cm3": 4.49, "volume_Å3_per_atom": 11.7, "magnetic_order": "ferrimagnetic", "kind_of_order_is_decided_in_this_method": true, "net_moment_μB_per_formula_unit": 13.0, "dimensions_of_bonding": 3, "is_polar": false, "nearest_neighbours_Å": {"Mn–O": 1.87, "Cu–O": 1.98}, "neighbours": {"Cu": "6 O (4 at 1.98 and 2 at 2.48 Å)", "Mn1": "6 O (2 at 1.91, 2 at 1.92 and 2 at 2.32 Å)", "Mn2": "6 O at 1.87 to 1.95 Å [MnO₆ octahedron, angles 84 to 107°]", "O1": "3 Mn (1 at 1.87 and 2 at 1.92 Å)", "O2": "3 Mn (2 at 1.91 and 1 at 1.95 Å) and 1 Cu at 2.48 Å", "O3": "3 Mn (1 at 1.91, 1 at 1.92 and 1 at 2.32 Å) and 1 Cu at 1.98 Å"}, "shortest_distances_of_other_pairs_Å": {"Cu–Mn": 2.68, "Mn–Mn": 2.83}, "lowest_mixture_of_other_formulas": [{"formula": "Mn5O8", "space_group": "C2/m", "share_of_atoms": 0.5, "formation_energy_eV_per_atom": -1.976, "structure_is_from": "the Materials Project"}, {"formula": "MnO2", "space_group": "P4_2/mnm", "share_of_atoms": 0.346, "formation_energy_eV_per_atom": -1.836, "structure_is_from": "the Materials Project"}, {"formula": "CuO", "space_group": "C2/c", "share_of_atoms": 0.154, "formation_energy_eV_per_atom": -0.813, "structure_is_from": "the Materials Project"}], "energy_above_that_mixture_meV_per_atom": 48}, "notes_on_the_results": {"notes": ["Through its 6 O, Cu shares faces with 2 Mn, and corners with 12 Mn. Through its 6 O, Mn1 shares edges with 6 Mn, and corners with 4 Cu. Through its 6 O, Mn2 shares a face with 1 Cu, edges with 6 Mn, and corners with 2 Cu.", "Another structure of this formula, one from our own calculations in space group Pmn2_1, lies 44 meV per atom below the crystal. That structure has a formation energy of −1.744 eV per atom and 10.2 Å³ per atom, and is listed with 26 atoms in its primitive cell. On its own mesh of k-points, that structure's gap is 0.3 eV in r²SCAN+U (a full calculation may find another magnetic order, and a gap that differs by about 1 eV).", "Occupations of the d shells' natural orbitals, out of 1 for each spin, with U = 3 eV on Cu and 1.7 eV on Mn: Cu, majority 1.00, 0.99 × 3, 0.98 and minority 1.00, 0.99 × 2, 0.98, 0.37; Mn1, majority 1.00, 0.99 × 2, 0.97, 0.48 and minority 0.26, 0.13, 0.09, 0.07, 0.05; Mn2, majority 0.99 × 3, 0.53, 0.51 and minority 0.32, 0.31, 0.12 × 2, 0.11.", "The electrons with a U may settle in several states, and this is the lowest that a search found in this cell.", "The band gap is indirect, from Γ to a point near k = (0.56, 0, 0.06). Both edges of the gap belong to the majority spin. The least direct gap within one spin lies at Γ. Here k is in the reciprocal axes of the conventional cell."]}, "run_times": {"relaxation_and_ground_state": ["The learned potential PET-OMat, first guess at the structure, which DFT may not use (13 atoms): 12 s on 4 vCPUs (AMD EPYC).", "r²SCAN+U single point (13 atoms, 4×4×4 k-mesh, spin-polarised): 31 s on 4 vCPUs (AMD EPYC).", "r²SCAN+U search for the lowest filling of the orbitals, 2 runs (13 atoms, 18 k-points, spin-polarised, light settings): 12 to 34 s each on 4 vCPUs (AMD EPYC).", "r²SCAN+U single point, 13 runs (13 atoms, spin-polarised): from 11 s (32 k-points, light settings) to 29 s (5×5×5 k-mesh, light settings) on 4 vCPUs (AMD EPYC), summing to 4.2 min.", "r²SCAN+U single point, 31 runs (spin-polarised): from 7 s (13 atoms, 144 k-points, light settings) to 27 s (26 atoms, 72 k-points, light settings) on 16 vCPUs (AMD EPYC), summing to 7.5 min.", "r²SCAN+U relaxation, 2 runs (13 atoms, spin-polarised): 15 s (4×4×4 k-mesh, 7 steps) and 19 s (5×5×5 k-mesh, 8 steps) on 16 vCPUs (AMD EPYC).", "r²SCAN+U single point with band energies, 3 runs (13 atoms, 256 k-points, spin-polarised): from 14 s (bands at 10 k-points) to 19 s (bands at 107 k-points) on 16 vCPUs (AMD EPYC), summing to 49 s.", "Together these used 2.7 vCPU-hours."]}}